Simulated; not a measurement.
{"formula": "Na2NbS3", "space_group": "P-1", "property": "orbital make-up of the electronic states", "method": {"name": "r²SCAN, with Löwdin's projections of the states", "program": "our DFT code", "known_error": "In our tests on 61 crystals, our DFT code and VASP agreed within 0.05 eV on a centre and 1 point on a share nine times in ten, but another choice of orbitals often changes a share by 10 to 60% of itself, and typically moves a centre by 0.1 eV, or by 0.3 for an early metal's d and 0.7 for a metal's p."}, "notes": ["Our DFT code projects the states on free atoms' orbitals, made orthogonal by Löwdin's method, and our own script averages over energy, so counts and shares are approximate.", "A shell's centre is the mean energy of the middle 80% of its filled states, over all its element's atoms, and its marks are the means around their 10% and 90% points. Its count includes its share of the bonds, so a formally empty shell has one too.", "Energies are from the valence-band top, and states are counted down to −17 eV. A shell may have gaps between its marks, so its centre is a mean and needn't be a level. Weight in a distant band can pull a mark far out, and the centre too.", "The shares of the highest filled and the lowest empty state are means over any states that are degenerate with them. Those within 0.3 eV can differ, since a flatter band nearby can outweigh that state.", "The rest of the states lies in shells that aren't named, such as most elements' outer s, or in no orbital, as between the atoms. Most metals' empty p shells aren't projected on, so their neighbours' counts and shares take in part of that weight."], "values": {"filled_shells": {"Nb 4d": {"electrons_per_atom": 3.8, "centre_eV": null, "lower_mark_eV": null, "upper_mark_eV": -0.2}, "S 3p": {"electrons_per_atom": 4.8, "centre_eV": -2.96, "lower_mark_eV": -4.6, "upper_mark_eV": -1.5}}, "shares_within_0.3_eV_of_the_valence_band_top_percent": {"Nb 4d": 74, "S 3p": 21, "the rest": 5}, "shares_within_0.3_eV_of_the_conduction_band_bottom_percent": {"Nb 4d": 70, "S 3p": 21, "the rest": 9}, "shares_of_the_highest_filled_state_percent": {"Nb 4d": 75, "S 3p": 21, "the rest": 4}, "shares_of_the_lowest_empty_state_percent": {"Nb 4d": 72, "S 3p": 19, "the rest": 9}}, "structure": {"cell": {"a": 6.395, "b": 6.408, "c": 6.984, "alpha": 82.4, "beta": 71.13, "gamma": 61.32}, "sites": [["Na", "1a", 0, 0, 0], ["Na", "1f", 0.5, 0, 0.5], ["Na", "2i", 0.1353, 0.6952, 0.5029], ["Nb", "2i", 0.3589, 0.3631, 0.002], ["S", "2i", 0.0612, 0.3722, 0.7903], ["S", "2i", 0.3025, 0.9903, 0.2084], ["S", "2i", 0.4359, 0.6427, 0.7598]], "relaxed_in": "r²SCAN", "starting_structure": "a calculated one from the Alexandria database"}, "ground_state": {"method": "r²SCAN", "program": "our DFT code", "energy_above_hull_meV_per_atom": 40, "magnetic_order": "none"}, "notes_on_the_results": {"notes": ["Part of Nb 4d lies far down, among the s bands, which pull its lower mark down to −8.6 eV, and can pull its centre too, which comes out at −3.21 eV, so neither is given as a value.", "The remaining notes are on the crystal's structure and ground state.", "At its size, the gap in r²SCAN is typically 20 to 40% too narrow, by our tests, and can be under half the real one."]}, "run_times": {"this_property": ["Our DFT code, r²SCAN single point with density of states (12 atoms, 150 k-points, 990-point k-mesh for the density of states): 21 s on 16 vCPUs (AMD EPYC)."]}}